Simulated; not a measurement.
{"formula": "Zn2SnO4", "space_group": "Imma", "property": "barrier to an ion's migration", "of": {"ion": "O", "charge": -2, "mechanism": "vacancy", "path": "the easiest"}, "method": {"name": "HSE06 in a supercell, on paths from nudged elastic bands in the learned potential PET-MAD", "program": "The DFT code, with UPET 0.3.1 and ASE 3.30 for the paths", "known_error": "In our tests on 21 barriers of charged defects in insulators, nearly all of them vacancies, HSE06 missed the measured one by 0.16 eV on average and was too low in 17, where r²SCAN missed by 0.13 eV."}, "notes": ["The barrier is the least energy, above the lowest form of one isolated vacancy, at which the hops that were found join into an endless path. The energy to make the vacancy, its binding to other defects, and zero-point motion are left out.", "The supercell has 56 atoms and repeats every 8.7 Å, with the crystal's lattice held. The vacancy is made by removing O²⁻, against a uniform background charge, so no polaron goes with it. The lattice is r²SCAN's, and HSE06's own could give another barrier. The potential has no notion of charge, so its own energies may be those of another charge.", "The potential's own figures come from structures that the learned potential PET-MAD relaxed and DFT didn't. The potential was trained on r²SCAN, and has no notion of charge.", "HSE06 samples the supercell's whole zone with one special k-point.", "Within one search, any second potential only recalculates the energies, with no atom moved, and its figures aren't given here.", "An element's sites are numbered in the order in which the structure lists them.", "The search follows a limited number of forms and hops, and can miss a lower path.", "Fixed settings of the search for hops, unless a run says otherwise: BFGS relaxes the defect's forms to 0.015 eV/Å or for 150 steps, whichever comes first. Each hop is first relaxed halfway along, in up to 5 of the roomiest ways past the atoms in between. Only hops that may bear on a barrier, and a few more, get a band, by one of those ways. Another way gets one only if its middle lies below that band's top, so a lower way can be missed. A band starts with 5 to 9 images between its ends, and has springs of 1 eV/Å² and the improved tangent. FIRE moves it to 0.3 eV/Å or for 25 steps, and then, with its top image climbing and looser limits for the others, to 0.04 eV/Å or for 80 steps. A band that passes a resting place is split there. A top image that hasn't settled is then moved on its own, by BFGS. A hop is given up if its ends relax to other places, if over 0.12 eV/Å is left on its top image, or if an atom jumps over 2.2 Å between images. In a larger cell BFGS relaxes each form and saddle to 0.01 eV/Å or for 110 steps, with a saddle kept from moving along its band. Any band still running 120 minutes into the search is stopped, and so is any relaxation at 180 minutes.", "Fixed settings of DFT's correction of a hop: it takes up to 10 quasi-Newton steps, which start from the potential's force constants and move no atom over 0.2 Å. They end once the next is predicted to change the energy by under 0.02 eV, or 0.06 after the last that is allowed, and that change is added. A saddle whose first forces reach 0.15 eV/Å (rms) is also tested by a step off it, if any step is left. HSE06 takes its own such steps after the semilocal functional's, from that one's geometry and force constants wherever it has settled the cell.", "The values leave out spin–orbit coupling.", "The remaining notes are on the crystal's structure and ground state.", "The gap of an oxide of Zn, Cd, In or tetravalent Sn in r²SCAN is often half the real one."], "caution": "Some of these results are doubtful; see the notes after them.", "values": {"barrier_eV": 1.2, "path_crosses_the_crystal": "along a", "hops_calculated_in_DFT": [{"between": "O1 and O1", "length_Å": 3.01, "direction": "in the ac plane", "saddle_above_the_lowest_form_eV": 1.2}], "energy_above_the_lowest_form_eV": {"O1": 0.0, "O2": 0.89}, "neighbours_of_the_moving_ion": {"at_the_limiting_saddle": "3 Zn at 1.96 to 2.10 Å and 2 Sn at 2.69 Å", "nearest_other_atom_there": "O at 2.69 Å", "nearest_Zn_there_had_they_not_moved": "1.83 to 2.19 Å", "nearest_Zn_when_it_is_on_its_lattice_site": "3 at 1.98 to 2.09 Å"}, "by_the_learned_potential_alone": {"barrier_without_size_correction_eV": null, "energies_along_the_limiting_hop_without_size_correction_eV": [0.0, 0.37, 0.94, 1.6, 0.95, 0.36, 0.0], "limiting_hop_bows_by_Å": 0.4}}, "structure": {"cell": {"a": 5.996, "b": 6.236, "c": 8.672}, "sites": [["Zn", "4c", 0.25, 0.25, 0.25], ["Zn", "4e", 0, 0.25, 0.641], ["Sn", "4a", 0, 0, 0], ["O", "8h", 0, 0.0168, 0.2348], ["O", "8i", 0.2332, 0.25, 0.0008]], "relaxed_in": "r²SCAN", "starting_structure": "a calculated one from the Materials Project"}, "ground_state": {"method": "r²SCAN", "program": "dft", "energy_above_hull_meV_per_atom": 19, "magnetic_order": "none"}, "notes_on_the_results": {"notes": ["As the potential relaxes it in this supercell, without DFT, the vacancy is lowest at O1. It is 0.41 eV higher at O2.", "The barrier isn't corrected for the strain between the defect and its periodic copies, which is often worth 0.1 eV. The potential's correction, from a cell of 224 atoms (14.8 Å), wasn't applied, since the potential misses HSE06's energy for a form or saddle here by over 0.2 eV. By a sum over point charges, the charge's interaction with its copies makes the barrier too high by about 0.7 eV divided by the static permittivity, which wasn't calculated.", "For comparison, r²SCAN by the DFT code puts the limiting saddle 1.13 eV above the same form of the vacancy, in the same supercell, where HSE06 has 1.20.", "On the vacancy as r²SCAN had relaxed it, HSE06 found forces of 0.23 eV/Å (rms), and took 1 step, which moved atoms by up to 0.04 Å. On the saddle as r²SCAN had relaxed it, HSE06 found forces of 0.19 eV/Å (rms), and took 1 step, which moved atoms by up to 0.04 Å.", "Of 15 candidate hops, the potential has a finished band for 8. With no correction for the cell's size, it has the limiting hop's top at 1.60 eV. The lowest hops that this calculation left to the potential are one from O1 to O2, of 2.98 Å, with its top at 1.80 eV; one from O1 to O1, of 2.91 Å along b, at 2.17 eV; one from O1 to O1, of 3.33 Å along b, at 2.45 eV. Those with no finished band include one from O1 to O2, of 3.15 Å, whose roughly relaxed middle lies at 2.57 eV.", "The potential's own barrier has no value, since the top of a hop that may decide the barrier changes from 1.60 to 1.12 eV between supercells of 56 and 224 atoms. Taken as they stand, its energies give 1.60 eV in this supercell.", "The remaining notes are on the crystal's structure and ground state.", "Learned potentials relaxed some other structures of this formula and put them higher, and DFT didn't calculate them, so one may still be lower."]}, "run_times": {"this_property": ["HSE06 single point, 8 runs: from 14 s (14 atoms, 45 k-points) to 31 s (55 atoms, 1 k-point, charged cell) on 16 vCPUs (AMD EPYC), summing to 3.3 min.", "r²SCAN single point, 16 runs: from 5 s (14 atoms, 45 k-points) to 20 s (55 atoms, 1 k-point, charged cell) on 4 vCPUs (AMD EPYC), summing to 3.8 min.", "The learned potential PET-MAD, relaxations and nudged elastic bands for a vacancy's hops, then single points of the smaller cell in PET-OMat (55 atoms, at least 8 paths, minima and saddles relaxed again with 223 atoms): 7.9 min on 16 vCPUs (AMD EPYC).", "The learned potential PET-MAD, finite-difference Hessian to precondition DFT's steps, 3 runs (55 atoms): 38 s each on 4 vCPUs (Intel Xeon), summing to 1.9 min.", "Together these used 3.4 vCPU-hours."]}}